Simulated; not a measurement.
{"formula": "Cu2MgSiTe4", "space_group": "I-42m", "property": "point defect", "of": {"defect": "F on Te's site"}, "method": {"name": "HSE06 supercell at one k-point, with the atoms held where r²SCAN+rVV10 left them after a search in PBEsol, and corrected for its size", "program": "VASP 6.6.1, with our DFT code for the band gap and the permittivities, and pydefect 0.10.1 for the correction", "known_error": "Twenty donors' levels were 0.13 eV from measured ones on average, but the eight deeper than 0.1 eV were 0.3 off and the worst 1.2."}, "notes": ["Charges from +1 to −1 were calculated, in a supercell of 48 atoms whose images lie 11.3 Å apart. There, at one mean-value k-point, away from Γ, VASP relaxed eleven defect structures with PBEsol, and then, with r²SCAN+rVV10, the best at each charge that the defect held. A relaxation stops, often at its first step in the second functional, once it is predicted to gain under 4 meV more in the first or 8 meV in the second, and that gain is counted. One that runs out of steps may have up to 50 meV left. The size correction (after Kumagai and Oba) uses a static permittivity of 10.5 to 11.1 by axis.", "Only the nearest neighbours are listed, so longer bonds may be left out.", "The remaining notes are on the crystal's structure and ground state.", "r²SCAN+rVV10 puts Cu's and Ag's filled d levels too high, so such a compound's gap is typically 0.6 to 1.1 eV too narrow, and can close.", "With spin–orbit coupling a gap in r²SCAN+rVV10 is usually too narrow, so it needn't be nearer the real one than the gap without."], "values": {"host_band_gap_eV": 1.56, "stable_charges": [1, -1], "transition_levels": [{"charges": "+1/-1", "above_valence_band_eV": 0.85, "below_conduction_band_eV": 0.71}]}, "structure": {"cell": {"a": 6.11, "c": 11.741}, "sites": [["Cu", "4d", 0, 0.5, 0.25], ["Mg", "2a", 0, 0, 0], ["Si", "2b", 0, 0, 0.5], ["Te", "8i", 0.232, 0.232, 0.3667]], "relaxed_in": "r²SCAN+rVV10", "starting_structure": "a calculated one, made by putting other elements into a structure from the Materials Project or the Crystallography Open Database and relaxing it with the learned potential PET-OMat"}, "ground_state": {"method": "r²SCAN+rVV10", "program": "our DFT code", "energy_above_hull_meV_per_atom": 25, "magnetic_order": "none"}, "notes_on_the_results": {"notes": ["VASP then ran HSE06 on three of the defect's structures and on the perfect cell, with the atoms held. Those are the states that were stable in r²SCAN or might become so, and the hybrid hasn't tested any other charge. The valence-band top is the perfect cell's highest level, moved by r²SCAN's step from its k-point to the true top, and the gap of 1.6 eV is HSE06's by our DFT code. These values leave out spin–orbit coupling, which narrows the ground state's gap by 0.15 eV.", "As the Fermi level rises through the gap, the defect's charge goes from +1 to −1. (+1/−1) lies 0.85 eV above the valence-band top and 0.71 eV below the conduction-band bottom. It takes more than one electron at once (negative U), and there the charge 0 lies 0.67 eV higher by a hydrogen-like estimate.", "Counting from the valence-band top, the study from r²SCAN+rVV10's energies, in the same gap, has (+1/−1) at 0.75 eV.", "At a charge of +1, it has 1 Si at 1.74 Å and 1 Mg at 2.11 Å, where Te had 1 Si at 2.54 Å, 2 Cu at 2.56 Å and 1 Mg at 2.80 Å (of which 2 Cu are now 3.98 to 4.02 Å away), and lies 1.1 Å off the site. At a charge of −1, it has 1 Mg at 1.82 Å and 1 Cu at 2.12 Å, where Te had 1 Si at 2.54 Å, 2 Cu at 2.56 Å and 1 Mg at 2.80 Å (of which 1 Cu is now 3.45 Å away and 1 Si is now 3.36 Å away), and lies 1.2 Å off the site, and one Mg atom has moved 1.1 Å towards the defect's site."]}, "run_times": {"this_property": ["Our DFT code, r²SCAN single point, 2 runs (8 atoms): 13 s (75 k-points) and 15 s (200 k-points) on 4 vCPUs (Intel Xeon).", "Our DFT code, r²SCAN single point with band energies, 3 runs (8 atoms): from 6 s (75 k-points, bands at 14 k-points) to 10 s (75 k-points, bands at 49 k-points) on 4 vCPUs, summing to 24 s.", "Our DFT code, HSE06 single point with band energies (8 atoms, 75 k-points, bands at 4 k-points): 74 s on 16 vCPUs (AMD EPYC).", "Our DFT code, r²SCAN DFPT Γ-point phonons, permittivity and Born charges with their ground state (8 atoms, 5×5×5 k-mesh, further k-points of its own for the field's response): 60 s on 16 vCPUs (AMD EPYC).", "pydefect, finite-size charge corrections, 12 runs: 2 to 3 s each on 4 vCPUs (AMD EPYC), summing to 27 s.", "Its runs, timed or not, include those on the perfect crystal, and the semilocal search for the defect's structures."]}}